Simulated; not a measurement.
{"formula": "Ge", "space_group": "Fd-3m", "property": "a dopant's or impurity's charge states, levels and formation energy", "of": {"defect": "interstitial Ta"}, "series": ["Guests between the atoms in Ge (Fd-3m)", "Ta between the atoms in different crystals"], "results": {"r²SCAN": {"method": {"name": "r²SCAN supercell at one k-point, searched from several starting structures in PBEsol, with more supplied afterwards, corrected for its size, and set against HSE06's band edges, with the energies of the states that are stable or nearly so from a larger supercell of 128 atoms at four k-points", "program": "VASP 6.6.1 for the supercells and the alignment of the band edges, and our DFT code for the host's permittivities, gap in HSE06 and competing phases, with our own scripts for the search, the relaxations and the size correction", "known_error": "As it's run here, against 10 measured levels of interstitials (all in Si or Ge), this method was 0.08 eV off on average, or 7% of the gap (18% at worst), where guessing mid-gap is 27% off. Any that it didn't find in the gap (2) count as at its edge. That passed our mark. As it's run here, against 33 measured levels of 4d and 5d metals on a site (21 in Si or Ge), this method was 0.18 eV off on average, or 14% of the gap (35% at worst), and mostly too high, where guessing mid-gap is 26% off. Any that it didn't find in the gap (5) count as at its edge. That passed our mark. For impurities of all sorts it missed our pass mark in Ge, since it lacked over a fifth of the levels and it often mistook the change from one guest to another: 29 levels were 24% of the gap off on average, and mostly too high. The tests of the method as it's run here weren't blind: the calculation, and our rules for which values count, were refined after results on those cases had been seen, though nothing was fitted to them. Formation energies were checked only for 8 interstitial 3d metals in Si, and were 0.43 eV (16%) from measured ones on average, and mostly too low.", "formation_energies": "They are VASP's, all lowered by 0.06 eV, which is our DFT code's difference from it on single points at a charge of +1, each with its own elements. That is because VASP's PAW files here are lighter."}, "values": {"host_band_gap_in_HSE06_eV": 0.76, "stable_charges": [2, 1, 0], "transition_levels": [{"charges": "+2/+1", "above_valence_band_eV": 0.29, "below_conduction_band_eV": 0.47}, {"charges": "+1/0", "above_valence_band_eV": 0.52, "below_conduction_band_eV": 0.24}], "formation_energy_with_fermi_level_at_valence_band_top_eV": {"+3": 4.47, "+2": 4.21, "+1": 4.51, "0": 5.03, "-1": 5.89}, "formation_energy_with_fermi_level_in_mid_gap_eV": 4.89, "growth_for_these_energies": {"favours_the_defect": "most", "chemical_potentials_from_elements_at_0_K_eV": {"Ta": -0.67}, "in_equilibrium_with": ["solid Ta₅Ge₃ from our own calculations"]}, "unpaired_electrons": {"+2": 3, "+1": 0, "0": 1}, "capture_of_a_carrier": {"check_of_the_relaxation_energy": {"method": "r²SCAN in VASP, on its own structures, corrected for each cell's size", "in_the_first_supercell_at_one_k_point_eV": 0.2, "in_128_atoms_with_four_k_points_eV": 0.05, "note": "If the defect's level is nearly degenerate, those four can hide a real Jahn–Teller distortion, and that cell's value may itself be too low."}, "doubt": "In r²SCAN a larger supercell with four k-points makes the relaxation energy 75% lower. If the defect's level is nearly degenerate, those four can hide a real Jahn–Teller distortion, and that cell's value may itself be too low. Neither cell's value is known to be right. This capture's own is the first cell's, so it and the distance, Huang–Rhys factor, barrier and emission that go with it can't be trusted. The zero-phonon line doesn't depend on it.", "charge_before": 0, "captures": "hole", "zero_phonon_line_eV": 0.52, "relaxation_energy_eV": 0.2, "mean_phonon_energy_meV": 20, "huang_rhys_factor": null, "classical_barrier_to_nonradiative_capture_eV": null, "emission_peak_if_radiative_eV": null, "emission_width_at_300_K_eV": null}}, "bader_charges": {"method": "Bader's partition of r²SCAN's density in our DFT code, on VASP's structures and spins, in units of e. They are usually much smaller than formal charges.", "by_the_cell's_charge": {"+2": {"guest": 1.02, "nearest_neighbours": [{"element": "Ge", "count": 10, "mean_charge": -0.11, "in_the_perfect_crystal": 0.0}]}, "+1": {"guest": 0.97, "nearest_neighbours": [{"element": "Ge", "count": 9, "mean_charge": -0.13, "in_the_perfect_crystal": 0.0}]}, "0": {"guest": 0.93, "nearest_neighbours": [{"element": "Ge", "count": 10, "mean_charge": -0.14, "in_the_perfect_crystal": 0.0}]}}}, "second_code": {"method": "Our DFT code repeated the stable states in r²SCAN as single points on VASP's structures and spins, with its own PAW files and its own energies of the elements. It then searched each for a lower electronic state, with the spin free and the atoms held. The structures, the band edges, any change in a larger supercell and any hydrogen-like estimate are taken from the first calculation, so those aren't checked.", "levels_above_valence_band": {"(+2/+1)": {"VASP_eV": 0.29, "dft_eV": 0.3, "difference_as_percent_of_the_gap": 0.8}, "(+1/0)": {"VASP_eV": 0.52, "dft_eV": 0.52, "difference_as_percent_of_the_gap": -0.3}}, "formation_energy_from_the_elements_in_mid_gap": {"VASP_eV": 4.28, "dft_eV": 4.22, "difference_as_percent": -1.3}, "search_by_charge": {"+2": "It found no state more than 0.05 eV lower.", "+1": "It found no state more than 0.05 eV lower.", "0": "It found no state more than 0.05 eV lower."}}, "g0w0": {"method": "Our DFT code ran G₀W₀ from r²SCAN, without spin–orbit coupling, on the host's own cell, with a k-mesh of 4×4×4, and on the defect's closed shells, with the supercell's 54 sites and one k-point. A closed shell's quasiparticle gives the level with the atoms held, and our own code corrects that for the cell's size, taking its charge as a point. VASP's energy of the relaxation that follows is added where an electron leaves, and subtracted where one arrives. A level that takes several electrons at once is the mean of its steps. These levels weren't converged in the cell's size or checked against measurements, and a d or f level can depend strongly on the functional from which G₀W₀ starts.", "host's_gap_eV": 0.74, "levels": {"(+1/0)": {"r²SCAN's_level_as_percent_of_HSE06's_gap": 69, "G₀W₀'s_level_above_its_valence_band_eV": 0.6, "as_percent_of_its_gap": 80, "steps": [{"from_charge": 1, "to_charge": 0, "G₀W₀'s_level_with_the_atoms_held_eV": 0.87, "r²SCAN's_relaxation_energy_eV": 0.21, "change_in_a_larger_supercell_eV": -0.06}]}}}}, "HSE06": {"method": {"name": "HSE06 supercell at one k-point, with the atoms relaxed from where r²SCAN left them after a search in PBEsol, and from the structures that were supplied afterwards, and corrected for its size, with r²SCAN's changes of energy in a larger supercell of 128 atoms at four k-points", "program": "Our DFT code, after the semilocal runs in VASP 6.6.1, with our own scripts for the search, the relaxations and the size correction", "known_error": "As it's run here, against 9 measured levels of interstitials (all in Si or Ge), this method was 0.13 eV off on average, or 12% of the gap (28% at worst), where guessing mid-gap is 26% off. Any that it didn't find in the gap (2) count as at its edge. That missed our pass mark, since it lacked over a fifth of the levels. It gave no value for 1 more. As it's run here, against 33 measured levels of 4d and 5d metals on a site (21 in Si or Ge), this method was 0.12 eV off on average, or 10% of the gap (32% at worst), and mostly too high, where guessing mid-gap is 26% off. Any that it didn't find in the gap (6) count as at its edge. That passed our mark. For impurities of all sorts it missed our pass mark in Ge, since it lacked over a fifth of the levels and it often mistook the change from one guest to another: 30 levels were 24% of the gap off on average, and mostly too high. The tests of the method as it's run here weren't blind: the calculation, and our rules for which values count, were refined after results on those cases had been seen, though nothing was fitted to them."}, "values": {"host_band_gap_eV": 0.76, "stable_charges": [2, 1, 0], "transition_levels": [{"charges": "+2/+1", "above_valence_band_eV": 0.38, "below_conduction_band_eV": 0.38}, {"charges": "+1/0", "above_valence_band_eV": 0.57, "below_conduction_band_eV": 0.19}], "capture_of_a_carrier": {"check_of_the_relaxation_energy": {"method": "r²SCAN in VASP, on its own structures, corrected for each cell's size", "in_the_first_supercell_at_one_k_point_eV": 0.2, "in_128_atoms_with_four_k_points_eV": 0.05, "note": "If the defect's level is nearly degenerate, those four can hide a real Jahn–Teller distortion, and that cell's value may itself be too low."}, "doubt": "In r²SCAN a larger supercell with four k-points makes the relaxation energy 75% lower. If the defect's level is nearly degenerate, those four can hide a real Jahn–Teller distortion, and that cell's value may itself be too low. Neither cell's value is known to be right. This capture's own is the first cell's, so it and the distance, Huang–Rhys factor, barrier and emission that go with it can't be trusted. The zero-phonon line doesn't depend on it.", "charge_before": 0, "captures": "hole", "zero_phonon_line_eV": 0.57, "relaxation_energy_eV": 0.22, "mean_phonon_energy_meV": 19, "huang_rhys_factor": null, "classical_barrier_to_nonradiative_capture_eV": null, "emission_peak_if_radiative_eV": null, "emission_width_at_300_K_eV": null}}}, "DD-RSH-CAM": {"method": {"name": "DD-RSH-CAM supercell at one k-point, with the atoms relaxed from where r²SCAN left them after a search in PBEsol, and from the structures that were supplied afterwards, and corrected for its size, with r²SCAN's changes of energy in a larger supercell of 128 atoms at four k-points", "program": "Our DFT code, after the semilocal runs in VASP 6.6.1, with our own scripts for the search, the relaxations and the size correction", "known_error": "As it's run here, against 9 measured levels of interstitials (all in Si or Ge), this method was 0.23 eV off on average, or 20% of the gap (54% at worst), and mostly too high, where guessing mid-gap is 26% off. Any that it didn't find in the gap (2) count as at its edge. That missed our pass mark, since it lacked over a fifth of the levels. It gave no value for 1 more. As it's run here, against 31 measured levels of 4d and 5d metals on a site (21 in Si or Ge), this method was 0.17 eV off on average, or 13% of the gap (32% at worst), and mostly too high, where guessing mid-gap is 25% off. Any that it didn't find in the gap (6) count as at its edge. That passed our mark. It gave no value for 2 more. For impurities of all sorts it missed our pass mark in Ge, since it lacked over a fifth of the levels and it often mistook the change from one guest to another: 30 levels were 23% of the gap off on average, and mostly too high. The tests of the method as it's run here weren't blind: the calculation, and our rules for which values count, were refined after results on those cases had been seen, though nothing was fitted to them."}, "values": {"host_band_gap_eV": 0.71, "stable_charges": [2, 1, 0], "transition_levels": [{"charges": "+2/+1", "above_valence_band_eV": 0.29, "below_conduction_band_eV": 0.43}, {"charges": "+1/0", "above_valence_band_eV": 0.51, "below_conduction_band_eV": 0.2}]}}}, "formation_energy_from_the_elements_in_mid_gap": {"about": "The guest comes from its element at 0 K, and any atom that it replaces returns to its own, so no compound limits their chemical potentials. The Fermi level is in the middle of HSE06's gap, and each method has its own lowest charge there. The elements have r²SCAN's structures and magnetic orders in each method, but for weak moments and moves worth under 0.05 eV, and any change that r²SCAN found in a larger supercell is added in each. Unless it's noted otherwise, the r²SCAN and rev-vdW-DF2 values are VASP's, shifted by our DFT code's difference from it on single points in r²SCAN. The HSE06 value comes from the same code and supercells as its levels, with no dispersion forces. The rev-vdW-DF2 value comes from single points in VASP on r²SCAN's structures and spins, at each charge within 0.5 eV of the lowest in r²SCAN. HSE06's and rev-vdW-DF2's formation energies haven't been checked against measurements. HSE06's value rests on elemental Ta, and a hybrid is poorly suited to a metal with partly filled d bands.", "r²SCAN": {"program": "VASP, shifted towards our DFT code", "charge": 1, "energy_eV": 4.22}, "HSE06": {"program": "our DFT code", "charge": 1, "energy_eV": 4.21, "by_charge_with_fermi_level_at_valence_band_top_eV": {"+2": 3.45, "+1": 3.83, "0": 4.4}}, "rev-vdW-DF2": {"program": "VASP, shifted towards our DFT code", "charge": 1, "energy_eV": 4.02}, "agreement": {"on_the_sign": "they agree", "spread_eV": 0.2, "spread_as_percent_of_the_mean_size": 5}}, "explaining_quantities": {"about": "These are for the first supercell, and the charges that came out stable, except those whose energy is only an estimate. Each functional relaxes from the last one's structure, and stops once it's predicted to gain under 8 meV more (16 in r²SCAN, after its first step), so distances may be a few hundredths of an Å off its own minimum, or still the last one's. One k-point can split bonds that should be equal, by as much as 6% for a soft centre in a narrow gap, and so a splitting of that size doesn't show a real distortion. A guest's move off its site may be false too. Orbitals are Kohn–Sham ones at the supercell's one k-point, which misses the band edges, and count from that functional's own valence-band top with no correction for the cell's charge, so they aren't transition levels. The nearest atoms needn't all be bonded.", "host_band_edges_on_r²SCAN's_structure_with_the_mean_potentials_aligned": {"r²SCAN": {"valence_band_top_eV": 0.0, "conduction_band_bottom_eV": 0.39}, "HSE06": {"valence_band_top_eV": -0.14, "conduction_band_bottom_eV": 0.62}}, "host_static_permittivity_in_r²SCAN_principal_values": [17.6, 17.6, 17.6], "r²SCAN": {"moments_and_shares": "within VASP's atomic spheres", "by_charge": {"+2": {"nearest_atoms_Å": {"Ge": [2.58, 2.58, 2.58, 2.58, 2.9, 2.9, 2.9, 2.91, 2.91, 2.93]}, "largest_move_of_a_host_atom_Å": 0.13, "the_cell's_moment_μB": 3, "moment_on_the_guest_μB": 1.17, "highest_filled_orbital": {"eV": 0.03, "percent_on_the_guest": 28}, "lowest_empty_orbital": {"eV": 0.45, "percent_on_the_guest": 44}}, "+1": {"nearest_atoms_Å": {"Ge": [2.48, 2.49, 2.64, 2.68, 2.68, 2.88, 2.91, 2.95, 2.96, 3.07]}, "largest_move_of_a_host_atom_Å": 0.31, "the_cell's_moment_μB": 0, "highest_filled_orbital": {"eV": 0.15, "percent_on_the_guest": 32}, "lowest_empty_orbital": {"eV": 0.77, "percent_on_the_guest": 33}}, "0": {"nearest_atoms_Å": {"Ge": [2.48, 2.49, 2.53, 2.75, 2.76, 2.8, 2.96, 2.97, 2.99, 3.02]}, "largest_move_of_a_host_atom_Å": 0.5, "the_cell's_moment_μB": 1, "moment_on_the_guest_μB": 0.28, "highest_filled_orbital": {"eV": 0.34, "percent_on_the_guest": 29}, "lowest_empty_orbital": {"eV": 0.75, "percent_on_the_guest": 23}}}}, "HSE06": {"moments_and_shares": "Hirshfeld's and Voronoi's, in our DFT code", "by_charge": {"+2": {"nearest_atoms_Å": {"Ge": [2.59, 2.59, 2.59, 2.59, 2.89, 2.89, 2.9, 2.9, 2.9, 2.92]}, "largest_move_of_a_host_atom_Å": 0.14, "the_cell's_moment_μB": 3, "moment_on_the_guest_μB": 1.38, "highest_filled_orbital": {"eV": 0.01, "percent_on_the_guest": 21}, "lowest_empty_orbital": {"eV": 0.86, "percent_on_the_guest": 28}}, "+1": {"nearest_atoms_Å": {"Ge": [2.49, 2.5, 2.65, 2.67, 2.7, 2.88, 2.9, 2.94, 2.95, 3.05]}, "largest_move_of_a_host_atom_Å": 0.32, "the_cell's_moment_μB": 0, "highest_filled_orbital": {"eV": 0.17, "percent_on_the_guest": 22}, "lowest_empty_orbital": {"eV": 1.11, "percent_on_the_guest": 20}}, "0": {"nearest_atoms_Å": {"Ge": [2.49, 2.5, 2.53, 2.75, 2.77, 2.8, 2.95, 2.97, 2.98, 3.0]}, "largest_move_of_a_host_atom_Å": 0.5, "the_cell's_moment_μB": 1, "moment_on_the_guest_μB": 0.36, "highest_filled_orbital": {"eV": 0.33, "percent_on_the_guest": 23}, "lowest_empty_orbital": {"eV": 1.09, "percent_on_the_guest": 16}}}}, "DD-RSH-CAM": {"moments_and_shares": "Hirshfeld's and Voronoi's, in our DFT code", "by_charge": {"+2": {"nearest_atoms_Å": {"Ge": [2.59, 2.59, 2.6, 2.6, 2.89, 2.89, 2.89, 2.89, 2.9, 2.92]}, "largest_move_of_a_host_atom_Å": 0.14, "the_cell's_moment_μB": 3, "moment_on_the_guest_μB": 1.35, "highest_filled_orbital": {"eV": -0.01, "percent_on_the_guest": 19}, "lowest_empty_orbital": {"eV": 0.71, "percent_on_the_guest": 28}}, "+1": {"nearest_atoms_Å": {"Ge": [2.5, 2.51, 2.65, 2.68, 2.7, 2.88, 2.9, 2.93, 2.94, 3.04]}, "largest_move_of_a_host_atom_Å": 0.31, "the_cell's_moment_μB": 0, "highest_filled_orbital": {"eV": 0.13, "percent_on_the_guest": 21}, "lowest_empty_orbital": {"eV": 0.96, "percent_on_the_guest": 20}}, "0": {"nearest_atoms_Å": {"Ge": [2.5, 2.51, 2.54, 2.75, 2.76, 2.8, 2.94, 2.96, 2.97, 3.0]}, "largest_move_of_a_host_atom_Å": 0.49, "the_cell's_moment_μB": 1, "moment_on_the_guest_μB": 0.36, "highest_filled_orbital": {"eV": 0.33, "percent_on_the_guest": 22}, "lowest_empty_orbital": {"eV": 0.97, "percent_on_the_guest": 16}}}}}, "structure": {"host": {"relaxed_in": "r²SCAN", "relaxed_by": "our DFT code", "origin_choice": 2, "cell": {"a": 5.676}, "sites": [["Ge", "8a", 0.125, 0.125, 0.125]], "starting_structure": "a measured one from the Crystallography Open Database"}, "defect_in_r²SCAN": {"supercell_vectors_Å": [[8.515, -8.515, 0.0], [8.515, 0.0, 8.515], [0.0, -8.515, 8.515]], "the_16_nearest_atoms_from_the_guest_by_charge_Å": {"+2": [["Ge", -1.49, 1.49, 1.5], ["Ge", 1.49, -1.49, 1.5], ["Ge", 1.49, 1.49, -1.5], ["Ge", -1.49, -1.49, -1.5], ["Ge", 0.0, 2.9, -0.01], ["Ge", 0.0, -2.9, -0.01], ["Ge", 2.9, 0.0, -0.01], ["Ge", -2.91, 0.0, -0.01], ["Ge", 0.0, 0.0, -2.91], ["Ge", 0.0, 0.0, 2.93], ["Ge", 1.44, -4.26, -1.43], ["Ge", 4.26, -1.44, -1.43], ["Ge", -1.44, 4.26, -1.43], ["Ge", 1.44, -1.44, -4.26], ["Ge", 1.43, 4.26, 1.45], ["Ge", -1.44, -4.26, 1.45]], "+1": [["Ge", 1.42, 1.36, -1.53], ["Ge", -1.35, -1.42, -1.54], ["Ge", 1.62, -1.61, 1.33], ["Ge", -0.01, 0.03, 2.68], ["Ge", -1.61, 1.65, 1.38], ["Ge", -2.88, 0.12, -0.04], ["Ge", -0.07, 2.9, -0.05], ["Ge", 0.11, -2.94, -0.07], ["Ge", 2.95, -0.1, -0.06], ["Ge", 0.03, -0.01, -3.07], ["Ge", -1.39, -1.4, 4.16], ["Ge", 1.42, 1.41, 4.16], ["Ge", -4.23, -1.41, 1.35], ["Ge", 1.43, 4.25, 1.35], ["Ge", -1.4, -4.26, 1.36], ["Ge", 4.27, 1.41, 1.36]], "0": [["Ge", 1.49, 1.31, -1.5], ["Ge", -1.3, -1.49, -1.52], ["Ge", 1.52, -1.51, 1.34], ["Ge", -0.15, 0.19, 2.74], ["Ge", -2.75, 0.2, 0.1], ["Ge", -0.15, 2.79, 0.09], ["Ge", -1.7, 1.74, 1.7], ["Ge", 0.1, -2.97, -0.09], ["Ge", 2.99, -0.07, -0.06], ["Ge", 0.04, -0.03, -3.02], ["Ge", -4.2, -1.35, 1.38], ["Ge", -1.4, -1.36, 4.21], ["Ge", 1.39, 1.43, 4.21], ["Ge", 1.38, 4.24, 1.39], ["Ge", -1.4, -4.23, 1.4], ["Ge", -4.2, 1.46, -1.4]]}}}, "notes": {"on all the methods": ["Charges from +3 to −3 were calculated, in a supercell of 54 atoms whose images lie 12.0 Å apart. There, at one mean-value k-point, away from Γ, VASP relaxed 57 defect structures with PBEsol, and then, with r²SCAN, the best at each charge that the defect held. A relaxation stops, often at its first step in the second functional, once it is predicted to gain under 4 meV more in the first or 8 meV in the second (16 after its first step), and that gain is counted. One that runs out of steps may have up to 50 meV left. The size correction (after Kumagai and Oba) uses a static permittivity of 17.6. Across a direct gap of only 0.35 eV that permittivity may be too large, and so the correction too small. Of the structures in PBEsol, 24 began from random places, at charges of +3, +2, +1 and 0. Where PBEsol left other forms near the best there, the lowest few were relaxed in r²SCAN too. Last, eight in PBEsol began from the best structure of a nearby charge, which led to a lower state at a charge of −1. That stage, with its finds carried to nearby charges, lowered the first supercell's own state by 1.03 eV at −1. After all that, three more structures were supplied, since other runs of ours suggested a lower state or a further stable charge. At +3, +2 and +1 there were three that we had reached by relaxations, at this charge or others, from a structure that a separate search of ours by DFT had found for the same defect in another supercell. Each was relaxed in r²SCAN in the first supercell and, if it was sound there, in the larger one, which decides. That lowered r²SCAN's own state by 0.13 eV at +2. At +1 it gave no clearly lower state that is counted in r²SCAN. At +3 it came to no usable end in r²SCAN. Each form that we had reached so was also tried in PBEsol at any nearby charge where it seemed promising, and only the best were supplied.", "But for what was supplied, only its likeliest places and some random ones were calculated, so a lower one may have been missed.", "A guest that takes a host atom's site, and leaves that atom between the others, can count as this defect too, but the search often misses such forms. The values aren't compared with those of the two as separate defects, which may cost less.", "Only the nearest neighbours are listed, so longer bonds may be left out.", "Every value leaves out spin–orbit coupling, which in r²SCAN narrows the host's gap by 0.09 eV (26%). It is strong in the 5d shell of Ta, so any level or spin that involves that shell is less sure.", "The host was relaxed with its symmetry kept. On a coarser k-mesh that both codes took, VASP's gap with the supercell's PAW files differs from our DFT code's in HSE06 by −0.033 eV (−4.3%), and in DD-RSH-CAM by −0.028 eV (−4.0%).", "DD-RSH-CAM's share of exact exchange comes from the electronic permittivity in r²SCAN, and wasn't made self-consistent. Fitted to the screening in the random-phase approximation on r²SCAN's bands, its inverse range is 1.20 Å⁻¹.", "On r²SCAN's lattice Ge's conduction-band bottom lies at Γ in r²SCAN, and in HSE06 the valleys at Γ and L are level to within 0.01 eV. A shallow donor's estimate takes the mass at Γ, which is much lighter, so it is too shallow.", "The search can still miss a lower structure. In 91 settled defects of a random sample, twelve further random starting structures at each charge that they held lowered the least energy at some Fermi level by over 0.1 eV in 11, in r²SCAN's first supercell. The median of those falls was 0.4 eV (17% of the gap), and the largest 1.9 eV. Counting unstable charges too, 27 of 424 states fell by over 0.1 eV. This record's values include no such further random structures.", "To scale any error here, 0.1 eV is 13% of this crystal's gap in HSE06. The tests and other runs of ours that the methods' notes cite mostly used earlier builds of the programs."], "on r²SCAN": ["Aligned by the mean electrostatic potential, HSE06's valence-band top lies 0.14 eV below r²SCAN's, and its conduction-band bottom 0.23 eV above r²SCAN's, whose gap is 0.39 eV with the supercell's settings. Unless it is said below, a deep level stays put while those edges move, so its depth changes by that edge's shift.", "With r²SCAN, VASP also relaxed the states that are stable or nearly so in a larger supercell, of 128 atoms whose images lie 16.1 Å apart, and corrected them likewise. That changed their energies by +0.10 eV at +3, −0.03 eV at +2, +0.24 eV at +1, +0.18 eV at 0 and +0.32 eV at −1. In that cell they and the perfect crystal were last relaxed with four k-points in place of one, which by itself changed their energies by up to 0.21 eV. The results include those changes, while the structures and the relaxation that follows a capture are the first cell's. Any other charge takes the change of the nearest one that was repeated. Counting from the valence-band top, the first cell alone gave (+2/+1) at 0.02 eV; (+1/0) at 0.58 eV; (0/−1) at 0.73 eV. A still larger cell might move (+2/+1) and the formation energy by up to as much again, either way.", "No negative state was found to be stable in the gap (though the crossing (0/−1) lies only 0.11 eV inside the conduction band).", "At a charge of +2, with three unpaired electrons and 63% of the atoms' spin on one Ta, it has 10 Ge at 2.58 to 2.93 Å. At a charge of +1, it has 9 Ge at 2.48 to 2.96 Å. At a charge of 0, with one unpaired electron and 45% of the atoms' spin on one Ta, it has 10 Ge at 2.48 to 3.02 Å.", "From its element at 0 K, whatever else that would form, it costs 0.67 eV less.", "At a charge of 0 the defect can capture a hole from the valence-band top, which frees 0.52 eV. The atoms then move, by 5.4 amu^½ Å in mass-weighted distance, and give 0.20 eV to phonons. By the forces that set off that motion, the phonons' mean energy is 20 meV. Any error in HSE06's gap passes into these energies. This isn't the light of a transition within Ta's own d or f shells, which wasn't calculated. In our tests of an earlier version of this method in GaN, emission peaks were 0.15 to 0.9 eV too low, or 4 to 26% of its gap. In r²SCAN a larger supercell with four k-points makes the relaxation energy 75% lower. If the defect's level is nearly degenerate, those four can hide a real Jahn–Teller distortion, and that cell's value may itself be too low. Neither cell's value is known to be right. This capture's own is the first cell's, so it and the distance, Huang–Rhys factor, barrier and emission that go with it can't be trusted. The zero-phonon line doesn't depend on it.", "Where Ta has a partly filled d or f shell, its levels are less sure, since r²SCAN misplaces such a shell. That near the valence-band top, and at so high a charge, (+2/+1) may not lie in the gap at all, given the error of the correction for the cell's size.", "With the Fermi level at the valence-band top, the formation energy is 8.49 eV at a charge of −3. By these runs that charge is never stable, and in a larger cell the defect may not keep it.", "The charge +1 is stable by only 0.11 eV, which is within this method's error, so it may not be stable at all.", "The chemical potentials rest on energies at 0 K in r²SCAN, by our DFT code, of the elements, the host and any competing phases, each relaxed within its symmetry and searched for lower magnetic states in small cells. Those phases were picked from lists of known and predicted crystals by earlier calculations and learned potentials' estimates, so one may have been missed. Unmeasured cells that seem to be only the host with a little of the guest weren't counted."], "on HSE06": ["Our DFT code then relaxed the perfect cell and 13 of the defect's structures in HSE06, on the same lattice. The perfect cell's atoms hardly moved. The valence-band top is the perfect cell's highest level, moved by HSE06's step from its k-point to the true top, and the gap of 0.8 eV is HSE06's by our DFT code.", "At each structure's end our DFT code searched for a lower electronic state, with the net spin free. The atoms were held in that search, so it can miss a state that is lower only once they have moved. For the states that count it found none more than 0.03 eV lower.", "Last, this hybrid relaxed the defect straight from each supplied structure. At +2 that gave the state that counts, whose gain on relaxing is from there. At +3 and +1 that gave no clearly lower state that is counted.", "With r²SCAN, VASP also relaxed the states that are stable or nearly so in a larger supercell, of 128 atoms whose images lie 16.1 Å apart, and corrected them likewise. That changed their energies by +0.10 eV at +3, −0.03 eV at +2, +0.24 eV at +1, +0.18 eV at 0 and +0.32 eV at −1. In that cell they and the perfect crystal were last relaxed with four k-points in place of one, which by itself changed their energies by up to 0.21 eV. HSE06 wasn't run in that cell, and its energies at those charges are given the same changes. A still larger cell might move a level by up to as much again, either way. Any other charge takes the change of the nearest one that was repeated.", "As the Fermi level rises through the gap, the defect's charge goes from +2 to +1, then 0. (+2/+1) lies 0.38 eV above the valence-band top and 0.38 eV below the conduction-band bottom. (+1/0) lies 0.57 eV above the valence-band top and 0.19 eV below the conduction-band bottom. No negative state was found to be stable in the gap (though the crossing (0/−1) lies only 0.10 eV inside the conduction band).", "Counting from the valence-band top, the study from r²SCAN's energies, in the same gap, has (+2/+1) at 0.29 eV; (+1/0) at 0.52 eV.", "At a charge of +2, with three unpaired electrons and 46% of the atoms' spin on one Ta, it has 10 Ge at 2.59 to 2.92 Å. At a charge of +1, it has 9 Ge at 2.49 to 2.95 Å. At a charge of 0, with one unpaired electron and 36% of the atoms' spin on one Ta, it has 10 Ge at 2.49 to 3.00 Å.", "The defect's own relaxation in HSE06 gained 0.01 eV at +3, 0.00 eV at +2, 0.01 eV at +1, 0.01 eV at 0, 0.02 eV at −1, 0.02 eV at −2 and 0.01 eV at −3.", "At a charge of 0 the defect can capture a hole from the valence-band top, which frees 0.57 eV. The atoms then move, by 5.3 amu^½ Å in mass-weighted distance, and give 0.22 eV to phonons. By the forces that set off that motion, the phonons' mean energy is 19 meV. Any error in HSE06's gap passes into these energies. This isn't the light of a transition within Ta's own d or f shells, which wasn't calculated. This hybrid's light, as it's calculated here, wasn't checked against measurement. In r²SCAN a larger supercell with four k-points makes the relaxation energy 75% lower. If the defect's level is nearly degenerate, those four can hide a real Jahn–Teller distortion, and that cell's value may itself be too low. Neither cell's value is known to be right. This capture's own is the first cell's, so it and the distance, Huang–Rhys factor, barrier and emission that go with it can't be trusted. The zero-phonon line doesn't depend on it.", "Where Ta has a partly filled d or f shell, its levels are less sure, since its starting structures and spins come mostly from semilocal functionals, and a hybrid too can misplace such a shell.", "The charge +1 is stable by only 0.09 eV, which is within this method's error, so it may not be stable at all."], "on DD-RSH-CAM": ["Our DFT code then relaxed the perfect cell and 13 of the defect's structures in DD-RSH-CAM, on the same lattice. The perfect cell's atoms hardly moved. The valence-band top is the perfect cell's highest level, moved by DD-RSH-CAM's step from its k-point to the true top, and the gap of 0.7 eV is DD-RSH-CAM's by our DFT code. DD-RSH-CAM's share of exact exchange falls from 100% at short range to 6% at long range, which is the inverse of the crystal's electronic permittivity, and is half way between at 0.4 Å.", "At each structure's end our DFT code searched for a lower electronic state, with the net spin free. The atoms were held in that search, so it can miss a state that is lower only once they have moved. For the states that count it found none more than 0.03 eV lower.", "Last, this hybrid relaxed the defect straight from each supplied structure. At +2 that gave the state that counts, whose gain on relaxing is from there. At +3 and +1 that gave no clearly lower state that is counted.", "With r²SCAN, VASP also relaxed the states that are stable or nearly so in a larger supercell, of 128 atoms whose images lie 16.1 Å apart, and corrected them likewise. That changed their energies by +0.10 eV at +3, −0.03 eV at +2, +0.24 eV at +1, +0.18 eV at 0 and +0.32 eV at −1. In that cell they and the perfect crystal were last relaxed with four k-points in place of one, which by itself changed their energies by up to 0.21 eV. DD-RSH-CAM wasn't run in that cell, and its energies at those charges are given the same changes. A still larger cell might move a level by up to as much again, either way. Any other charge takes the change of the nearest one that was repeated.", "As the Fermi level rises through the gap, the defect's charge goes from +2 to +1, then 0. (+2/+1) lies 0.29 eV above the valence-band top and 0.43 eV below the conduction-band bottom. (+1/0) lies 0.51 eV above the valence-band top and 0.20 eV below the conduction-band bottom. No negative state was found to be stable in the gap (though the crossing (0/−1) lies only 0.08 eV inside the conduction band).", "Counting from the valence-band top, the study from r²SCAN's energies, in HSE06's gap of 0.8 eV, has (+2/+1) at 0.29 eV; (+1/0) at 0.52 eV. That puts (+2/+1) 0.46 eV and (+1/0) 0.24 eV below HSE06's conduction-band bottom.", "At a charge of +2, with three unpaired electrons and 45% of the atoms' spin on one Ta, it has 10 Ge at 2.59 to 2.92 Å. At a charge of +1, it has 10 Ge at 2.50 to 3.04 Å. At a charge of 0, with one unpaired electron and 36% of the atoms' spin on one Ta, it has 10 Ge at 2.50 to 3.00 Å.", "The defect's own relaxation in DD-RSH-CAM gained 0.01 eV at +3, 0.01 eV at +2, 0.01 eV at +1, 0.02 eV at 0, 0.03 eV at −1, 0.04 eV at −2 and 0.03 eV at −3.", "At a charge of 0 the defect can capture a hole from the valence-band top, which frees 0.51 eV. The atoms then move, by 5.1 amu^½ Å in mass-weighted distance, and give 0.21 eV to phonons. By the forces that set off that motion, the phonons' mean energy is 18 meV. Any error in DD-RSH-CAM's gap passes into these energies. This isn't the light of a transition within Ta's own d or f shells, which wasn't calculated. This hybrid's light, as it's calculated here, wasn't checked against measurement. In r²SCAN a larger supercell with four k-points makes the relaxation energy 75% lower. If the defect's level is nearly degenerate, those four can hide a real Jahn–Teller distortion, and that cell's value may itself be too low. Neither cell's value is known to be right. This capture's own is the first cell's, so it and the distance, Huang–Rhys factor, barrier and emission that go with it can't be trusted. The zero-phonon line doesn't depend on it.", "Where Ta has a partly filled d or f shell, its levels are less sure, since its starting structures and spins come mostly from semilocal functionals, and a hybrid too can misplace such a shell. That near the valence-band top, and at so high a charge, (+2/+1) may not lie in the gap at all, given the error of the correction for the cell's size.", "The charge +1 is stable by only 0.11 eV, which is within this method's error, so it may not be stable at all."]}, "run_times": ["HSE06 single point, with a search for lower states, in our DFT code (54 atoms): 136 s on 8 vCPUs (AMD EPYC).", "HSE06 relaxation, with a search for lower states, in our DFT code, 11 runs (54 to 55 atoms): 59 to 1,000 s each on 8 vCPUs (AMD EPYC, Intel Xeon).", "HSE06 band edges of the host in our DFT code (2 atoms): 6 s on 16 vCPUs (AMD EPYC).", "DD-RSH-CAM single point, with a search for lower states, in our DFT code (54 atoms): 165 s on 8 vCPUs (AMD EPYC).", "DD-RSH-CAM relaxation, with a search for lower states, in our DFT code, 11 runs (54 to 55 atoms): 87 to 1,023 s each on 8 vCPUs (AMD EPYC, Intel Xeon).", "DD-RSH-CAM band edges of the host in our DFT code (2 atoms): 5 s on 16 vCPUs (AMD EPYC).", "HSE06 relaxation, with a search for lower states, in our DFT code, 3 runs (55 atoms): 23 to 24 s each on one H100.", "HSE06 single point, with a search for lower states, in our DFT code (55 atoms): 11 s on one H100.", "DD-RSH-CAM relaxation, with a search for lower states, in our DFT code, 3 runs (55 atoms): 31 to 35 s each on one H100.", "DD-RSH-CAM single point, with a search for lower states, in our DFT code (55 atoms): 20 s on one H200.", "HSE06 single point of a reference in our DFT code (1 atoms): 13 s on 8 vCPUs (AMD EPYC).", "r²SCAN single point, with a search for lower states, in our DFT code, 4 runs (54 to 55 atoms): 27 to 178 s each on 8 vCPUs (AMD EPYC, AMD EPYC 9755, Intel Xeon).", "r²SCAN single point of a reference in our DFT code (1 atoms): 5 s on 8 vCPUs (Intel Xeon).", "G₀W₀ of the host in our DFT code (2 atoms): 5 s on 16 vCPUs (AMD EPYC).", "G₀W₀ of a doped supercell in our DFT code (55 atoms): 80 s on 16 vCPUs (AMD EPYC)."]}